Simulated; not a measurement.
{"formula": "Y8Ga3Se4S", "space_group": "R-3m", "property": "Bader charges", "method": {"name": "r²SCAN, with Bader's analysis of the density", "program": "our DFT code", "known_error": "In our tests on over 100 crystals, our DFT code's and VASP's mean charges of an element differed by 0.01 e in the median, and by about 0.3 e at most, in perchlorates, where our DFT code's match a calculation with all the electrons."}, "notes": ["Sites are numbered by element in the order of the structure's list, and are given only where an element's atoms differ by 0.05 e or more.", "A Bader charge is not an oxidation state: in a salt it's usually smaller, and in an alloy it also counts how the atoms share the space.", "Our own script averages the atoms' charges, and gives any maximum of the density on a bond between two like atoms of a non-metal or metalloid to those atoms.", "Electrons between the atoms, as in an electride, count as an atom's unless the density has a maximum there."], "values": {"mean_charges_e": {"Y": 1.7, "Ga": -1.98, "Se": -1.52, "S": -1.61}, "charges_of_unlike_sites_e": {"Y1": 1.65, "Y2": 1.72}, "mean_basin_volumes_Å3": {"Y": 16.5, "Ga": 33.9, "Se": 32.2, "S": 29.0}}, "structure": {"cell": {"a": 8.077, "c": 20.762}, "sites": [["Y", "6c", 0, 0, 0.2497], ["Y", "18h", 0.1665, 0.8335, 0.5799], ["Ga", "9d", 0.5, 0, 0.5], ["Se", "3a", 0, 0, 0], ["Se", "9e", 0.5, 0, 0], ["S", "3b", 0, 0, 0.5]], "relaxed_in": "r²SCAN", "starting_structure": "a calculated one from the Alexandria database"}, "ground_state": {"method": "r²SCAN", "program": "our DFT code", "energy_above_hull_meV_per_atom": 46, "magnetic_order": "none"}, "run_times": {"this_property": ["Our DFT code, r²SCAN single point with Bader charges (16 atoms, 700 k-points): 26 s on 16 vCPUs (AMD EPYC)."]}}